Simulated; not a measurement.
{"formula": "CrSe2", "space_group": "R3m", "property": "refractive index and optical absorption", "method": {"name": "r²SCAN+rVV10 by independent particles, moved to HSE06's gap, without excitons, local fields, phonons or spin–orbit coupling", "program": "dft", "known_error": "We have no test on magnets, and in our tests on 54 other crystals with direct gaps over 1.2 eV, it missed the refractive index measured below the gap by 3% on average."}, "notes": ["In a magnet one shift for all transitions is crude, and those within an ion's own shell, which colour many such crystals, are missing. Its magnetic order, with its orbitals, has less symmetry than the given structure, and so adds to any difference between polarisations. Domains, or warmth, would average that part out. Local fields would lower the index and the absorption most for light polarised perpendicular to its layers. In our tests on four layered semiconductors, that index less the one within the layers was 0.2 to 0.6 too high, so a large birefringence may be half the real one, and a small one many times too small or of the wrong sign.", "HSE06 can open a false gap in a magnetic chalcogenide, pnictide or intermetallic compound of V, Cr, Fe, Co or Ni that is really a metal, or make a real gap far too wide: in one of our tests three times the measured one.", "The onsets share the error of HSE06's gap. In our tests on 44 magnetic insulators of 3d metals, HSE06 missed the measured gap, mostly an edge of absorption, by 0.7 eV on average, and was usually too wide.", "The remaining notes are on the crystal's structure and ground state.", "Without a U, the gap in r²SCAN+rVV10 of a compound with moments on an open d shell can be several times too narrow.", "r²SCAN+rVV10 can choose the wrong magnetic order, or give one to a crystal that really has none."], "caution": "Some of these results are doubtful; see the notes after them.", "values": {"refractive_index_at_long_wavelengths": 4.72, "electronic_permittivity": 22.3, "refractive_index_at_589_nm": 4.02, "refractive_index_at_589_nm_by_polarisation": {"across c": 4.01, "along c": 4.06}, "birefringence_at_long_wavelengths": 2.132, "birefringence_at_589_nm": 0.777, "abbe_number": null, "onset_of_direct_absorption_at_1_per_μm_eV": 0.71, "onset_above_band_gap_eV": 0.37, "onset_of_direct_absorption_at_10_per_μm_eV": 0.76, "direct_absorption_at_589_nm_per_μm": 21, "efficiency_of_an_ideal_solar_cell_0.5_μm_thick_by_direct_absorption_percent": 6.1}, "structure": {"cell": {"a": 3.302, "c": 19.253}, "sites": [["Cr", "3a", 0, 0, 0], ["Se", "3a", 0, 0, 0.252], ["Se", "3a", 0, 0, 0.4148]], "relaxed_in": "r²SCAN+rVV10", "starting_structure": "a guess, made by putting other elements into another crystal's structure, and relaxing or resizing it with learned potentials"}, "ground_state": {"method": "r²SCAN+rVV10", "program": "dft", "energy_above_hull_meV_per_atom": 151, "magnetic_order": "antiferromagnetic", "kind_of_order_is_decided_in_this_method": false}, "notes_on_the_results": {"notes": ["Every transition is moved up by 0.13 eV, which makes the least direct gap 0.71 eV, as in HSE06. The band gap in HSE06 is 0.35 eV, and without phonons nothing is absorbed between the two.", "The transition across r²SCAN+rVV10's least direct gap is weak: its Kane energy 2|p|²/m is 0.41 eV, as a mean over polarisations (0.60 across c and 0.02 along c). The first transition at that point whose mean Kane energy is 1 eV or more lies 1.89 eV higher. But absorption is strong just above that gap, so the transition across the least direct gap doesn't describe the edge.", "The polarisations' onsets lie close together: their spread, from where one reaches 1 per μm to where all do, is 0.07 eV.", "Up to 8 eV, the mean ε₂, smoothed by 0.1 eV, has peaks of 35 at 0.9 eV and 16 at 3.5 eV.", "Light of 589 nm lies above the direct gap, so the index there is the real part of a complex one, which we haven't tested and which can change fast with the wavelength. The mean index doesn't rise from 656 nm to 486, where it is 3.84 and 3.64, so it has no Abbe number.", "Sunlight (AM1.5G) offers 67.9 mA/cm² above the band gap of 0.35 eV, of which a film 500 nm thick on a mirror, with no reflection at its front, absorbs 59.9 by direct transitions. With only the radiative loss of a perfect absorber with that gap, a film's efficiency would be 6.1%.", "The order of its spins splits polarisations that the given structure makes alike, so the spread of the onsets is unsure, and the birefringence may owe something to that order.", "The remaining notes are on the crystal's structure and ground state.", "Another structure of this formula, one from the Materials Project in space group P-3m1, lies 107 meV per atom below the crystal.", "The magnetic order is undecided, since the states that were compared may fill their orbitals differently.", "In its magnetic order, a distortion strains the crystal by up to 0.8% and shifts atoms by up to 0.01 Å, which is averaged out in the structure that is given."]}, "run_times": {"this_property": ["HSE06 single point with band energies (12 atoms, 36 k-points, bands at 14 k-points, spin-polarised): 2.2 min on 16 vCPUs (AMD EPYC).", "PBEsol+U single point, 6 runs (12 atoms, 12 k-points, spin-polarised): 7 to 10 s each on 4 vCPUs, summing to 55 s.", "PBEsol+U search for the lowest filling of the orbitals (12 atoms, 12 k-points, spin-polarised, light settings): 15 s on 4 vCPUs (Intel Xeon).", "HSE06 single point (12 atoms, 36 k-points, spin-polarised): 41 s on 16 vCPUs (AMD EPYC).", "r²SCAN+rVV10 single point with independent-particle optics (12 atoms, 168 k-points, 159 bands, k·p interpolation between the k-points, spin-polarised): 1.8 min on 16 vCPUs (AMD EPYC).", "r²SCAN+rVV10 single point with independent-particle optics (12 atoms, 168 k-points, 1 k-point for the optics, 38 empty bands, spin-polarised): 70 s on 16 vCPUs (AMD EPYC).", "Together these used 99 vCPU-minutes."]}}